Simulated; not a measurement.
{"series": "on hydroxylated monoclinic HfO₂(-111), with 2.3 terminal OH and 2.3 bridging OH per nm²: first MCl₄ binds at O–H and loses Cl as HCl; and in this step H₂O replaces the grafted group's Cl with OH, releasing HCl", "what_changes": "the central atom M", "about": "These values are gathered from the members' own records, and the series may have further members that aren't given here. A pair of members is compared in the methods that have both. The methods disagree on it if two put it in opposite orders, each by more than any stated margin, and it's otherwise too close to tell if one is within that margin. Signs are counted likewise. A percentage is null where the mean size is within the margin. Agreement between methods doesn't show that they're right.", "quantities": [{"quantity": "the barrier from the lowest earlier minimum on the surface to the saddle, in eV", "methods_and_checks": ["Plane-wave PAW DFT on slabs in VASP 6.6.1, with no zero-point terms. A learned potential proposed the structures, r²SCAN+rVV10 converged them, and any other method is a single point on those. This sort of step missed our check against measurements. Against 4 measured apparent activation energies, of silanes with silica's OH and of water with Al–CH₃, with zero-point terms added, r²SCAN+rVV10 was off by 0.27 eV on average (31% of their mean size), and too low in 2. On the same structures the error was 0.26 eV (30%) in HSE06-D3(BJ), 0.28 eV (33%) in rev-vdW-DF2, 0.48 eV (56%) in RPBE. Of 5 differences over 0.3 eV between those cases, r²SCAN+rVV10 had the right sign in 3, and was off by 0.45 eV (55%) on average. One reference was measured in supercritical CO₂, and one is our slope through two measured rates. No barrier of a metal precursor, or on a nitride, was checked. As a rough test of energies, one molecule's ligand exchanges in r²SCAN+rVV10 released this share of a whole cycle's measured heat, which includes the film's condensation: 72% for Al₂O₃. These checks, and any counts of repeated searches, are from calculations in our DFT code, another code. On our DFT code's structures for 81 cases, VASP's barriers and energies differed from that code's by a mean 0.016 eV in r²SCAN+rVV10 (1.4% of their mean size), by 0.009 eV or less in HSE06-D3(BJ) and RPBE (under 1%), and by 0.031 eV in rev-vdW-DF2 (3%). In the 38 quickest of 64 cases that were repeated whole, r²SCAN+rVV10's values differed by a median 0.013 eV (1%). But three of those searches ended with another path or site, and had values up to fourfold, or 1.5 eV, apart. RPBE has no dispersion term, so can put a state that dispersion binds, as it does a large adsorbed molecule, far too high. The methods' agreement is therefore also counted without it."], "members": [{"member": "Si", "note": "Its own record lists a doubt.", "r²SCAN+rVV10": 1.41, "HSE06-D3(BJ)": 1.49, "rev-vdW-DF2": 1.33, "RPBE": 1.2}, {"member": "Ti", "note": "Only a part of the step has a saddle."}, {"member": "Zr", "note": "Its own record lists a doubt. It counts from the gas bound at another site. Its largest rise ends at a product far above its lowest.", "r²SCAN+rVV10": 1.69, "HSE06-D3(BJ)": 1.7, "rev-vdW-DF2": 1.52, "RPBE": 1.2}], "agreement": {"margin": 0.03, "all methods but RPBE": {"on_each_member's_sign": {"agree": 2, "disagree": 0}, "on_each_pair's_order": {"agree": 1, "disagree": 0}}, "all methods": {"on_each_member's_sign": {"agree": 2, "disagree": 0}, "on_each_pair's_order": {"agree": 0, "disagree": 0, "too_close_to_tell": 1}}, "HSE06-D3(BJ) against r²SCAN+rVV10": {"on_each_member's_sign": {"agree": 2, "disagree": 0}, "on_each_pair's_order": {"agree": 1, "disagree": 0}, "mean_difference": 0.045, "mean_absolute_difference_as_percent_of_the_mean_size": 2.9, "mean_absolute_difference_in_changes_between_members_as_percent_of_their_mean_size": 25.0}, "rev-vdW-DF2 against r²SCAN+rVV10": {"on_each_member's_sign": {"agree": 2, "disagree": 0}, "on_each_pair's_order": {"agree": 1, "disagree": 0}, "mean_difference": -0.125, "mean_absolute_difference_as_percent_of_the_mean_size": 8.1, "mean_absolute_difference_in_changes_between_members_as_percent_of_their_mean_size": 32.1}, "RPBE against r²SCAN+rVV10": {"on_each_member's_sign": {"agree": 2, "disagree": 0}, "on_each_pair's_order": {"agree": 0, "disagree": 0, "too_close_to_tell": 1}, "mean_difference": -0.35, "mean_absolute_difference_as_percent_of_the_mean_size": 22.6, "mean_absolute_difference_in_changes_between_members_as_percent_of_their_mean_size": 100.0}}}, {"quantity": "the largest rise on the whole way from the reactants to the products, any desorption included, in eV", "methods_and_checks": ["Plane-wave PAW DFT on slabs in VASP 6.6.1, with no zero-point terms. A learned potential proposed the structures, r²SCAN+rVV10 converged them, and any other method is a single point on those. This sort of step missed our check against measurements. Against 4 measured apparent activation energies, of silanes with silica's OH and of water with Al–CH₃, with zero-point terms added, r²SCAN+rVV10 was off by 0.27 eV on average (31% of their mean size), and too low in 2. On the same structures the error was 0.26 eV (30%) in HSE06-D3(BJ), 0.28 eV (33%) in rev-vdW-DF2, 0.48 eV (56%) in RPBE. Of 5 differences over 0.3 eV between those cases, r²SCAN+rVV10 had the right sign in 3, and was off by 0.45 eV (55%) on average. One reference was measured in supercritical CO₂, and one is our slope through two measured rates. No barrier of a metal precursor, or on a nitride, was checked. As a rough test of energies, one molecule's ligand exchanges in r²SCAN+rVV10 released this share of a whole cycle's measured heat, which includes the film's condensation: 72% for Al₂O₃. These checks, and any counts of repeated searches, are from calculations in our DFT code, another code. On our DFT code's structures for 81 cases, VASP's barriers and energies differed from that code's by a mean 0.016 eV in r²SCAN+rVV10 (1.4% of their mean size), by 0.009 eV or less in HSE06-D3(BJ) and RPBE (under 1%), and by 0.031 eV in rev-vdW-DF2 (3%). In the 38 quickest of 64 cases that were repeated whole, r²SCAN+rVV10's values differed by a median 0.013 eV (1%). But three of those searches ended with another path or site, and had values up to fourfold, or 1.5 eV, apart. RPBE has no dispersion term, so can put a state that dispersion binds, as it does a large adsorbed molecule, far too high. The methods' agreement is therefore also counted without it."], "members": [{"member": "Si", "note": "Its own record lists a doubt.", "r²SCAN+rVV10": 1.41, "HSE06-D3(BJ)": 1.49, "rev-vdW-DF2": 1.33, "RPBE": 1.2}, {"member": "Ti", "note": "Its own record lists a doubt. It counts from the gas bound at another site. Its largest rise ends at a product far above its lowest.", "r²SCAN+rVV10": 1.79, "HSE06-D3(BJ)": 1.77, "rev-vdW-DF2": 1.57, "RPBE": 1.13}, {"member": "Zr", "note": "Its own record lists a doubt. It counts from the gas bound at another site. Its largest rise ends at a product far above its lowest.", "r²SCAN+rVV10": 1.89, "HSE06-D3(BJ)": 1.87, "rev-vdW-DF2": 1.66, "RPBE": 1.2}], "agreement": {"margin": 0.03, "all methods but RPBE": {"on_each_member's_sign": {"agree": 3, "disagree": 0}, "on_each_pair's_order": {"agree": 3, "disagree": 0}}, "all methods": {"on_each_member's_sign": {"agree": 3, "disagree": 0}, "on_each_pair's_order": {"agree": 1, "disagree": 1, "too_close_to_tell": 1}}, "HSE06-D3(BJ) against r²SCAN+rVV10": {"on_each_member's_sign": {"agree": 3, "disagree": 0}, "on_each_pair's_order": {"agree": 3, "disagree": 0}, "mean_difference": 0.0133, "mean_absolute_difference_as_percent_of_the_mean_size": 2.4, "mean_absolute_difference_in_changes_between_members_as_percent_of_their_mean_size": 20.8}, "rev-vdW-DF2 against r²SCAN+rVV10": {"on_each_member's_sign": {"agree": 3, "disagree": 0}, "on_each_pair's_order": {"agree": 3, "disagree": 0}, "mean_difference": -0.177, "mean_absolute_difference_as_percent_of_the_mean_size": 10.4, "mean_absolute_difference_in_changes_between_members_as_percent_of_their_mean_size": 31.3}, "RPBE against r²SCAN+rVV10": {"on_each_member's_sign": {"agree": 3, "disagree": 0}, "on_each_pair's_order": {"agree": 1, "disagree": 1, "too_close_to_tell": 1}, "mean_difference": -0.52, "mean_absolute_difference_as_percent_of_the_mean_size": 30.6, "mean_absolute_difference_in_changes_between_members_as_percent_of_their_mean_size": 100.0}}}, {"quantity": "the saddle's energy from the gas, in eV", "methods_and_checks": ["Plane-wave PAW DFT on slabs in VASP 6.6.1, with no zero-point terms. A learned potential proposed the structures, r²SCAN+rVV10 converged them, and any other method is a single point on those. This sort of step missed our check against measurements. Against 4 measured apparent activation energies, of silanes with silica's OH and of water with Al–CH₃, with zero-point terms added, r²SCAN+rVV10 was off by 0.27 eV on average (31% of their mean size), and too low in 2. On the same structures the error was 0.26 eV (30%) in HSE06-D3(BJ), 0.28 eV (33%) in rev-vdW-DF2, 0.48 eV (56%) in RPBE. Of 5 differences over 0.3 eV between those cases, r²SCAN+rVV10 had the right sign in 3, and was off by 0.45 eV (55%) on average. One reference was measured in supercritical CO₂, and one is our slope through two measured rates. No barrier of a metal precursor, or on a nitride, was checked. As a rough test of energies, one molecule's ligand exchanges in r²SCAN+rVV10 released this share of a whole cycle's measured heat, which includes the film's condensation: 72% for Al₂O₃. These checks, and any counts of repeated searches, are from calculations in our DFT code, another code. On our DFT code's structures for 81 cases, VASP's barriers and energies differed from that code's by a mean 0.016 eV in r²SCAN+rVV10 (1.4% of their mean size), by 0.009 eV or less in HSE06-D3(BJ) and RPBE (under 1%), and by 0.031 eV in rev-vdW-DF2 (3%). In the 38 quickest of 64 cases that were repeated whole, r²SCAN+rVV10's values differed by a median 0.013 eV (1%). But three of those searches ended with another path or site, and had values up to fourfold, or 1.5 eV, apart. RPBE has no dispersion term, so can put a state that dispersion binds, as it does a large adsorbed molecule, far too high. The methods' agreement is therefore also counted without it."], "members": [{"member": "Si", "note": "Its own record lists a doubt.", "r²SCAN+rVV10": -0.09, "HSE06-D3(BJ)": 0.08, "rev-vdW-DF2": 0.03, "RPBE": 0.46}, {"member": "Ti", "note": "Only a part of the step has a saddle."}, {"member": "Zr", "note": "Its own record lists a doubt. Its largest rise ends at a product far above its lowest.", "r²SCAN+rVV10": 0.18, "HSE06-D3(BJ)": 0.28, "rev-vdW-DF2": 0.19, "RPBE": 0.44}], "agreement": {"margin": 0.03, "all methods but RPBE": {"on_each_member's_sign": {"agree": 1, "disagree": 1}, "on_each_pair's_order": {"agree": 1, "disagree": 0}}, "all methods": {"on_each_member's_sign": {"agree": 1, "disagree": 1}, "on_each_pair's_order": {"agree": 0, "disagree": 0, "too_close_to_tell": 1}}, "HSE06-D3(BJ) against r²SCAN+rVV10": {"on_each_member's_sign": {"agree": 1, "disagree": 1}, "on_each_pair's_order": {"agree": 1, "disagree": 0}, "mean_difference": 0.135, "mean_absolute_difference_as_percent_of_the_mean_size": 100.0, "mean_absolute_difference_in_changes_between_members_as_percent_of_their_mean_size": 25.9}, "rev-vdW-DF2 against r²SCAN+rVV10": {"on_each_member's_sign": {"agree": 1, "disagree": 0, "too_close_to_tell": 1}, "on_each_pair's_order": {"agree": 1, "disagree": 0}, "mean_difference": 0.065, "mean_absolute_difference_as_percent_of_the_mean_size": 48.1, "mean_absolute_difference_in_changes_between_members_as_percent_of_their_mean_size": 40.7}, "RPBE against r²SCAN+rVV10": {"on_each_member's_sign": {"agree": 1, "disagree": 1}, "on_each_pair's_order": {"agree": 0, "disagree": 0, "too_close_to_tell": 1}, "mean_difference": 0.405, "mean_absolute_difference_as_percent_of_the_mean_size": 300.0, "mean_absolute_difference_in_changes_between_members_as_percent_of_their_mean_size": 107.4}}}, {"quantity": "the adsorption energy, in eV", "methods_and_checks": ["Plane-wave PAW DFT on slabs in VASP 6.6.1, with no zero-point terms. A learned potential proposed the structures, r²SCAN+rVV10 converged them, and any other method is a single point on those. This sort of step missed our check against measurements. Against 4 measured apparent activation energies, of silanes with silica's OH and of water with Al–CH₃, with zero-point terms added, r²SCAN+rVV10 was off by 0.27 eV on average (31% of their mean size), and too low in 2. On the same structures the error was 0.26 eV (30%) in HSE06-D3(BJ), 0.28 eV (33%) in rev-vdW-DF2, 0.48 eV (56%) in RPBE. Of 5 differences over 0.3 eV between those cases, r²SCAN+rVV10 had the right sign in 3, and was off by 0.45 eV (55%) on average. One reference was measured in supercritical CO₂, and one is our slope through two measured rates. No barrier of a metal precursor, or on a nitride, was checked. As a rough test of energies, one molecule's ligand exchanges in r²SCAN+rVV10 released this share of a whole cycle's measured heat, which includes the film's condensation: 72% for Al₂O₃. These checks, and any counts of repeated searches, are from calculations in our DFT code, another code. On our DFT code's structures for 81 cases, VASP's barriers and energies differed from that code's by a mean 0.016 eV in r²SCAN+rVV10 (1.4% of their mean size), by 0.009 eV or less in HSE06-D3(BJ) and RPBE (under 1%), and by 0.031 eV in rev-vdW-DF2 (3%). In the 38 quickest of 64 cases that were repeated whole, r²SCAN+rVV10's values differed by a median 0.013 eV (1%). But three of those searches ended with another path or site, and had values up to fourfold, or 1.5 eV, apart. RPBE has no dispersion term, so can put a state that dispersion binds, as it does a large adsorbed molecule, far too high. The methods' agreement is therefore also counted without it."], "members": [{"member": "Si", "note": "Its own record lists a doubt.", "r²SCAN+rVV10": -1.47, "HSE06-D3(BJ)": -1.36, "rev-vdW-DF2": -1.3, "RPBE": -0.74}, {"member": "Ti", "note": "Its own record lists a doubt. Its largest rise ends at a product far above its lowest.", "r²SCAN+rVV10": -1.52, "HSE06-D3(BJ)": -1.42, "rev-vdW-DF2": -1.32, "RPBE": -0.79}, {"member": "Zr", "note": "Its own record lists a doubt. Its largest rise ends at a product far above its lowest.", "r²SCAN+rVV10": -1.5, "HSE06-D3(BJ)": -1.42, "rev-vdW-DF2": -1.33, "RPBE": -0.75}], "agreement": {"margin": 0.03, "all methods but RPBE": {"on_each_member's_sign": {"agree": 3, "disagree": 0}, "on_each_pair's_order": {"agree": 0, "disagree": 0, "too_close_to_tell": 3}}, "all methods": {"on_each_member's_sign": {"agree": 3, "disagree": 0}, "on_each_pair's_order": {"agree": 0, "disagree": 0, "too_close_to_tell": 3}}, "HSE06-D3(BJ) against r²SCAN+rVV10": {"on_each_member's_sign": {"agree": 3, "disagree": 0}, "on_each_pair's_order": {"agree": 1, "disagree": 0, "too_close_to_tell": 2}, "mean_difference": 0.0967, "mean_absolute_difference_as_percent_of_the_mean_size": 6.5, "mean_absolute_difference_in_changes_between_members_as_percent_of_their_mean_size": 60.0}, "rev-vdW-DF2 against r²SCAN+rVV10": {"on_each_member's_sign": {"agree": 3, "disagree": 0}, "on_each_pair's_order": {"agree": 0, "disagree": 0, "too_close_to_tell": 3}, "mean_difference": 0.18, "mean_absolute_difference_as_percent_of_the_mean_size": 12.0, "mean_absolute_difference_in_changes_between_members_as_percent_of_their_mean_size": 60.0}, "RPBE against r²SCAN+rVV10": {"on_each_member's_sign": {"agree": 3, "disagree": 0}, "on_each_pair's_order": {"agree": 1, "disagree": 0, "too_close_to_tell": 2}, "mean_difference": 0.737, "mean_absolute_difference_as_percent_of_the_mean_size": 49.2, "mean_absolute_difference_in_changes_between_members_as_percent_of_their_mean_size": 40.0}}}, {"quantity": "the reaction energy, in eV", "methods_and_checks": ["Plane-wave PAW DFT on slabs in VASP 6.6.1, with no zero-point terms. A learned potential proposed the structures, r²SCAN+rVV10 converged them, and any other method is a single point on those. This sort of step missed our check against measurements. Against 4 measured apparent activation energies, of silanes with silica's OH and of water with Al–CH₃, with zero-point terms added, r²SCAN+rVV10 was off by 0.27 eV on average (31% of their mean size), and too low in 2. On the same structures the error was 0.26 eV (30%) in HSE06-D3(BJ), 0.28 eV (33%) in rev-vdW-DF2, 0.48 eV (56%) in RPBE. Of 5 differences over 0.3 eV between those cases, r²SCAN+rVV10 had the right sign in 3, and was off by 0.45 eV (55%) on average. One reference was measured in supercritical CO₂, and one is our slope through two measured rates. No barrier of a metal precursor, or on a nitride, was checked. As a rough test of energies, one molecule's ligand exchanges in r²SCAN+rVV10 released this share of a whole cycle's measured heat, which includes the film's condensation: 72% for Al₂O₃. These checks, and any counts of repeated searches, are from calculations in our DFT code, another code. On our DFT code's structures for 81 cases, VASP's barriers and energies differed from that code's by a mean 0.016 eV in r²SCAN+rVV10 (1.4% of their mean size), by 0.009 eV or less in HSE06-D3(BJ) and RPBE (under 1%), and by 0.031 eV in rev-vdW-DF2 (3%). In the 38 quickest of 64 cases that were repeated whole, r²SCAN+rVV10's values differed by a median 0.013 eV (1%). But three of those searches ended with another path or site, and had values up to fourfold, or 1.5 eV, apart. RPBE has no dispersion term, so can put a state that dispersion binds, as it does a large adsorbed molecule, far too high. The methods' agreement is therefore also counted without it."], "members": [{"member": "Si", "note": "Its own record lists a doubt.", "r²SCAN+rVV10": -0.74, "HSE06-D3(BJ)": -0.55, "rev-vdW-DF2": -0.62, "RPBE": -0.6}, {"member": "Ti", "note": "Its own record lists a doubt. Its largest rise ends at a product far above its lowest.", "r²SCAN+rVV10": -0.3, "HSE06-D3(BJ)": -0.2, "rev-vdW-DF2": -0.24, "RPBE": -0.24}, {"member": "Zr", "note": "Its own record lists a doubt. Its largest rise ends at a product far above its lowest.", "r²SCAN+rVV10": -0.18, "HSE06-D3(BJ)": -0.11, "rev-vdW-DF2": -0.18, "RPBE": -0.35}], "agreement": {"margin": 0.03, "all methods but RPBE": {"on_each_member's_sign": {"agree": 3, "disagree": 0}, "on_each_pair's_order": {"agree": 3, "disagree": 0}}, "all methods": {"on_each_member's_sign": {"agree": 3, "disagree": 0}, "on_each_pair's_order": {"agree": 2, "disagree": 1}}, "HSE06-D3(BJ) against r²SCAN+rVV10": {"on_each_member's_sign": {"agree": 3, "disagree": 0}, "on_each_pair's_order": {"agree": 3, "disagree": 0}, "mean_difference": 0.12, "mean_absolute_difference_as_percent_of_the_mean_size": 29.5, "mean_absolute_difference_in_changes_between_members_as_percent_of_their_mean_size": 21.4}, "rev-vdW-DF2 against r²SCAN+rVV10": {"on_each_member's_sign": {"agree": 3, "disagree": 0}, "on_each_pair's_order": {"agree": 3, "disagree": 0}, "mean_difference": 0.06, "mean_absolute_difference_as_percent_of_the_mean_size": 14.8, "mean_absolute_difference_in_changes_between_members_as_percent_of_their_mean_size": 21.4}, "RPBE against r²SCAN+rVV10": {"on_each_member's_sign": {"agree": 3, "disagree": 0}, "on_each_pair's_order": {"agree": 2, "disagree": 1}, "mean_difference": 0.01, "mean_absolute_difference_as_percent_of_the_mean_size": 30.3, "mean_absolute_difference_in_changes_between_members_as_percent_of_their_mean_size": 55.4}}}]}